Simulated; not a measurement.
{"formula": "C6H8ClN3O2", "space_group": "P2_1/c", "property": "effective masses", "method": {"name": "r²SCAN+rVV10 without spin–orbit coupling or phonons, as the bare bands' conductivity masses, averaged over each edge's carriers at 300 K", "program": "The DFT code and BoltzTraP2 26.3.1"}, "notes": ["A carrier's mass is the harmonic mean over directions.", "The distance to the next band is the least at one k-point, among the states within 0.1 eV of the edge.", "A density-of-states mass gives the effective density of states at 300 K, and can lie under the conductivity mass where a band isn't parabolic.", "Coordinates of k are in the reciprocal axes of the conventional cell.", "The remaining notes are on the crystal's structure and ground state.", "In a crystal of molecules, the gap in r²SCAN+rVV10 was typically 35 to 45% narrower than by G₀W₀ in our tests."], "caution": "Some of these results are doubtful; see the notes after them.", "values": {"electron_mass_mₑ": 23, "electron_masses_by_direction_mₑ": {"along c": 20, "normal to the bc plane": 23, "along b": 26}, "electron_density_of_states_mass_mₑ": 15, "effective_density_of_conduction_states_at_300_K_per_cm3": 1.4e+21, "conduction_bottom_at": "near k = (0.45, 0, −0.25)", "distance_to_the_next_conduction_band_eV": 0.0, "hole_mass_mₑ": 6.0, "hole_masses_by_direction_mₑ": {"along c": 3.3, "along b": 5.9, "normal to the bc plane": 38}, "hole_density_of_states_mass_mₑ": 5.8, "effective_density_of_valence_states_at_300_K_per_cm3": 3.5e+20, "valence_top_at": "zone-boundary point k = (0.5, 0, 0)", "distance_to_the_next_valence_band_eV": 0.0}, "structure": {"cell": {"a": 11.888, "b": 10.669, "c": 6.019, "beta": 97.1}, "sites": [["C", "4e", 0.0591, 0.0827, 0.2555], ["C", "4e", 0.1324, 0.5297, 0.7704], ["C", "4e", 0.1846, 0.7222, 0.7942], ["C", "4e", 0.2812, 0.6507, 0.7881], ["C", "4e", 0.3134, 0.0848, 0.2418], ["C", "4e", 0.3503, 0.0913, 0.0107], ["H", "4e", 0.0264, 0.552, 0.2253], ["H", "4e", 0.0575, 0.1302, 0.0943], ["H", "4e", 0.0855, 0.1511, 0.3866], ["H", "4e", 0.1804, 0.677, 0.3059], ["H", "4e", 0.2607, 0.165, 0.2712], ["H", "4e", 0.389, 0.0856, 0.3646], ["H", "4e", 0.4015, 0.0115, 0.9739], ["H", "4e", 0.3968, 0.1775, 0.9919], ["O", "4e", 0.407, 0.6916, 0.3038], ["O", "4e", 0.4718, 0.6169, 0.8192], ["N", "4e", 0.0935, 0.6469, 0.7843], ["N", "4e", 0.2467, 0.5269, 0.7735], ["N", "4e", 0.3929, 0.6931, 0.8045], ["Cl", "4e", 0.2295, 0.0914, 0.7964]], "relaxed_in": "r²SCAN+rVV10", "starting_structure": "a measured one from the Crystallography Open Database"}, "ground_state": {"method": "r²SCAN+rVV10", "program": "dft", "energy_above_hull_meV_per_atom": 409, "magnetic_order": "none"}, "notes_on_the_results": {"notes": ["A check of the slopes at some points suggests that the interpolation makes the electrons about 9% too heavy.", "The remaining notes are on the crystal's structure and ground state.", "Its volume ends 9% smaller than in the measured structure from which it began. The calculation leaves out thermal and zero-point expansion."], "on_the_method": {"known_error": "We have no test on crystals of molecules or on bands as narrow as its electrons' and holes', whose masses depend strongly on the functional, and whose real carriers often hop as small polarons."}}, "run_times": {"this_property": ["r²SCAN+rVV10 single point with band energies, 6 runs (80 atoms, 16 k-points): from 10 s (bands at 2 k-points) to 3.2 min (bands at 320 k-points) on 16 vCPUs, summing to 6.8 min.", "BoltzTraP2, band interpolation and Boltzmann transport (80 atoms, 8 bands, 246 irreducible k-points): 3 s on 4 vCPUs (Intel Xeon).", "Together these used 1.8 vCPU-hours."]}}